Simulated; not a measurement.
{"formula": "Li5AlS4", "space_group": "P2_1/m", "property": "orbital make-up of the electronic states", "method": {"name": "r²SCAN, with Löwdin's projections of the states", "program": "our DFT code", "known_error": "In our tests on 61 crystals, our DFT code and VASP agreed within 0.05 eV on a centre and 1 point on a share nine times in ten, but another choice of orbitals often changes a share by 10 to 60% of itself, and typically moves a centre by 0.1 eV, or by 0.3 for an early metal's d and 0.7 for a metal's p."}, "notes": ["Our DFT code projects the states on free atoms' orbitals, made orthogonal by Löwdin's method, and our own script averages over energy, so counts and shares are approximate.", "A shell's centre is the mean energy of the middle 80% of its filled states, over all its element's atoms, and its marks are the means around their 10% and 90% points. Its count includes its share of the bonds, so a formally empty shell has one too.", "Energies are from the valence-band top, and states are counted down to −17 eV. A shell may have gaps between its marks, so its centre is a mean and needn't be a level. Weight in a distant band can pull a mark far out, and the centre too.", "The shares of the highest filled and the lowest empty state are means over any states that are degenerate with them. Those within 0.3 eV can differ, since a flatter band nearby can outweigh that state.", "The remaining notes are on the crystal's structure and ground state.", "The gap in r²SCAN is typically 20 to 30% too narrow, by our tests."], "caution": "Some of these results are doubtful; see the notes after them.", "values": {"filled_shells": {"Al 3p": {"electrons_per_atom": 1.7, "centre_eV": null, "lower_mark_eV": null, "upper_mark_eV": -1.9}, "S 3p": {"electrons_per_atom": 5.2, "centre_eV": -1.57, "lower_mark_eV": -3.4, "upper_mark_eV": -0.4}}, "shares_within_0.3_eV_of_the_valence_band_top_percent": {"S 3p": 97, "the rest": 2}, "shares_within_0.3_eV_of_the_conduction_band_bottom_percent": {"Al 3p": 30, "S 3p": 7, "the rest": 63}, "shares_of_the_highest_filled_state_percent": {"S 3p": 98, "the rest": 2}, "shares_of_the_lowest_empty_state_percent": {"Al 3p": 18, "S 3p": 7, "the rest": 75}}, "structure": {"cell": {"a": 6.227, "b": 7.785, "c": 6.867, "beta": 90.76}, "sites": [["Li", "2a", 0, 0, 0], ["Li", "2e", 0.0159, 0.25, 0.4642], ["Li", "2e", 0.3446, 0.25, 0.8347], ["Li", "4f", 0.354, 0.5154, 0.3343], ["Al", "2e", 0.6322, 0.25, 0.1739], ["S", "2e", 0.2687, 0.25, 0.175], ["S", "2e", 0.7522, 0.25, 0.8676], ["S", "4f", 0.243, 0.5147, 0.6697]], "relaxed_in": "r²SCAN", "starting_structure": "a calculated one from the Open Quantum Materials Database"}, "ground_state": {"method": "r²SCAN", "program": "our DFT code", "energy_above_hull_meV_per_atom": 10, "magnetic_order": "none"}, "notes_on_the_results": {"notes": ["Part of Al 3p lies far down, among the s bands, which pull its lower mark down to −11.5 eV, and can pull its centre too, which comes out at −5.88 eV, so neither is given as a value.", "The rest of the states lies in shells that aren't named, such as most elements' outer s, or in no orbital, as between the atoms. At the conduction-band bottom it is so large that the named shells are a poor description. Most metals' empty p shells aren't projected on, so their neighbours' counts and shares take in part of that weight.", "The remaining notes are on the crystal's structure and ground state.", "The crystal lies 10 meV per atom above another structure of this formula, one built by analogy with a form of Li₅AlO₄, in space group Pmmn."]}, "run_times": {"this_property": ["Our DFT code, r²SCAN single point with density of states (20 atoms, 4×4×4 k-mesh, 504-point k-mesh for the density of states): 21 s on 16 vCPUs (AMD EPYC)."]}}